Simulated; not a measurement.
{"formula": "VPt6Ga", "space_group": "P4/mmm", "property": "electric field gradients and quadrupole couplings", "method": {"name": "r²SCAN", "program": "dft", "known_error": "These runs use the DFT code's usual PAW data, as the ground state did."}, "notes": ["The gradients are for atoms at rest. Vzz is the tensor's principal value of largest size. A coupling is the size of eQVzz/h, for the isotope's tabulated quadrupole moment Q (Stone, IAEA, INDC(NDS)-0833, 2021). A site's number counts its element's sites in the structure's order.", "Spin–orbit coupling is left out, which can move the gradients at and beside Pt. In our tests it moved some heavy elements' by next to nothing, and Bi's in Bi₂Se₃ by over half.", "The gradients are those of the magnetic state, whose order, uneven filling of the orbitals or slight distortion can give a site a gradient or an asymmetry that the structure's symmetry forbids. Where it makes a site's atoms differ, the largest is given. An NQR line leaves out the hyperfine field of that order, which would split it.", "The remaining notes are on the crystal's structure and ground state.", "r²SCAN can give a metal moments that are too large, or that the real one lacks, and can choose the wrong order."], "caution": "Some of these results are doubtful; see the notes after them.", "values": {"sites": {"V": {"Vzz_1e21_V_per_m2": -2.86, "asymmetry": 0.0, "isotope": "51V", "quadrupole_coupling_size_MHz": 3.59, "highest_NQR_line_MHz": 0.77}, "Pt1": {"Vzz_1e21_V_per_m2": -6.99, "asymmetry": 0.0, "Vzz_axis": "along c"}, "Pt2": {"Vzz_1e21_V_per_m2": -13.1, "asymmetry": 0.0, "Vzz_axis": "along c"}, "Pt3": {"Vzz_1e21_V_per_m2": -11.0, "asymmetry": 0.07, "Vzz_axis": "at right angles to c"}, "Ga": {"Vzz_1e21_V_per_m2": 0.43, "asymmetry": 0.0, "isotope": "69Ga", "quadrupole_coupling_size_MHz": 1.79, "highest_NQR_line_MHz": 0.895}}}, "structure": {"cell": {"a": 3.9, "c": 7.811}, "sites": [["V", "1a", 0, 0, 0], ["Pt", "1c", 0.5, 0.5, 0], ["Pt", "1d", 0.5, 0.5, 0.5], ["Pt", "4i", 0, 0.5, 0.2453], ["Ga", "1b", 0, 0, 0.5]], "relaxed_in": "r²SCAN", "starting_structure": "a calculated one, made by putting other elements into a structure from the Materials Project or the Crystallography Open Database and relaxing it with the learned potential PET-OMat"}, "ground_state": {"method": "r²SCAN", "program": "dft", "energy_above_hull_meV_per_atom": 0, "magnetic_order": "antiferromagnetic", "kind_of_order_is_decided_in_this_method": false}, "notes_on_the_results": {"notes": ["By Löwdin's projections in the DFT code, Pt1's d orbitals hold 8.93 electrons, and dxy + dx²−y² − (dxz + dyz)/2 − dz² is 0.00, with z along the axis of Vzz; Pt2's d orbitals hold 8.99 electrons, and dxy + dx²−y² − (dxz + dyz)/2 − dz² is +0.04, with z along the axis of Vzz; Pt3's d orbitals hold 8.96 electrons, and dxy + dx²−y² − (dxz + dyz)/2 − dz² is +0.03, with z along the axis of Vzz. These counts move charge from anions to cations, so they compare only between sites with like neighbours, and to about 0.03 electron. A positive imbalance makes Vzz more positive, but uneven p orbitals, which aren't counted, often outweigh it.", "The gradient at Pt1, Pt2 and Pt3 is what is left of large parts that cancel.", "At V and Ga, a coarser mesh of k-points may change the gradient by up to a quarter, or by 0.04 × 10²¹ V/m² where it is small.", "We haven't compared a gradient at Pt1, Pt2 and Pt3 with measurement, so the known error doesn't cover it.", "The remaining notes are on the crystal's structure and ground state.", "The magnetic order is undecided, since the lowest states are too close to rank with confidence."]}, "run_times": {"this_property": ["r²SCAN single point with electric field gradients (16 atoms, 768 k-points, spin-polarised): 2.2 min on 16 vCPUs (Intel Xeon).", "r²SCAN single point with electric field gradients on a coarser k-mesh as a check (16 atoms, 392 k-points, spin-polarised): 3.4 min on 4 vCPUs (Intel Xeon).", "r²SCAN single point (16 atoms, 392 k-points, spin-polarised): 45 s on 16 vCPUs (AMD EPYC).", "Together these used 60 vCPU-minutes."]}}